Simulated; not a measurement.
{"formula": "Ca4Au3Sn", "space_group": "Pmm2", "property": "Mössbauer parameters", "of": {"nucleus": "197Au"}, "method": {"name": "r²SCAN", "program": "dft", "known_error": "Those of linear gold(I) were 11 to 38% too small, and those of square-planar gold(III) up to 1.9 mm/s off, most of all where the measured one is near zero."}, "notes": ["Spin–orbit coupling is left out, which can move the gradients at and beside Au and Sn. In our tests it moved some heavy elements' by next to nothing, and Bi's in Bi₂Se₃ by over half.", "Where the asymmetry is near 1, the signs and Vzz's axis say little.", "The line was fitted to shifts from −1.47 to +2.45 mm/s, so one outside that range may be further off."], "caution": "The crystal's structure or ground state is in some doubt; see the notes after the results.", "structure": {"cell": {"a": 3.98, "b": 4.687, "c": 11.258}, "sites": [["Ca", "1a", 0, 0, 0], ["Ca", "1b", 0, 0.5, 0.2931], ["Ca", "1c", 0.5, 0, 0.5016], ["Ca", "1d", 0.5, 0.5, 0.7772], ["Au", "1a", 0, 0, 0.7187], ["Au", "1b", 0, 0.5, 0.5666], ["Au", "1c", 0.5, 0, 0.2268], ["Sn", "1d", 0.5, 0.5, 0.0656]], "relaxed_in": "r²SCAN", "starting_structure": "a calculated one from the Alexandria database"}, "values": {"sites": {"Au1": {"isomer_shift_mm_per_s": null, "quadrupole_splitting_mm_per_s": 1.69, "Vzz_1e21_V_per_m2": 14.4, "asymmetry": 0.81, "Vzz_axis": "along a"}, "Au2": {"isomer_shift_mm_per_s": null, "quadrupole_splitting_mm_per_s": 1.49, "Vzz_1e21_V_per_m2": 12.6, "asymmetry": 0.86, "Vzz_axis": "along a"}, "Au3": {"isomer_shift_mm_per_s": null, "quadrupole_splitting_mm_per_s": 2.96, "Vzz_1e21_V_per_m2": 27.5, "asymmetry": 0.28, "Vzz_axis": "along a"}}}, "ground_state": {"method": "r²SCAN", "program": "dft", "energy_above_hull_meV_per_atom": 38, "magnetic_order": "none"}, "notes_on_the_results": {"notes": ["The parameters are for atoms at rest. Velocities are for the γ ray of 77.3 keV. The splitting has the sign of eQVzz, for the ground level's tabulated quadrupole moment Q of +547 mb (Stone, IAEA, INDC(NDS)-0833, 2021). A site's number counts its element's sites in the structure's order.", "At Au1 the isomer shift comes out as +6.40 mm/s.", "At Au2 the isomer shift comes out as +6.55 mm/s.", "At Au3 the isomer shift comes out as +5.31 mm/s.", "By Löwdin's projections in the DFT code, Au1's d orbitals hold 9.73 electrons, and dxy + dx²−y² − (dxz + dyz)/2 − dz² is −0.01, with z along the axis of Vzz; Au2's d orbitals hold 9.72 electrons, and dxy + dx²−y² − (dxz + dyz)/2 − dz² is −0.01, with z along the axis of Vzz; Au3's d orbitals hold 9.68 electrons, and dxy + dx²−y² − (dxz + dyz)/2 − dz² is −0.03, with z along the axis of Vzz. These counts move charge from anions to cations, so they compare only between sites with like neighbours, and to about 0.03 electron. A positive imbalance makes Vzz more positive, but uneven p orbitals, which aren't counted, often outweigh it.", "The isomer shift is against a source in Pt, from the density at the nucleus by a straight line that is fitted to the measured shifts of 12 sites. It misses those by nearly a fifth of their range, so the shift isn't given as a value.", "The remaining notes are on the crystal's structure and ground state.", "Another structure of this formula, one from Alexandria in space group R-3m, lies 16 meV per atom below the crystal."]}, "run_times": {"this_property": ["r²SCAN single point with electric field gradients (8 atoms, 1,950 k-points): 6.4 min on 4 vCPUs (Intel Xeon).", "r²SCAN single point with electric field gradients on a coarser k-mesh as a check (8 atoms, 880 k-points): 75 s on 4 vCPUs (Intel Xeon).", "r²SCAN single point (8 atoms, 432 k-points): 61 s on 4 vCPUs (AMD EPYC).", "Together these used 35 vCPU-minutes."]}}